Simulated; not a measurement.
{"formula": "YZrTe3", "space_group": "C2/m", "property": "plasma frequency and Fermi velocity", "method": {"name": "r²SCAN+rVV10", "program": "The DFT code and BoltzTraP2 26.3.1", "known_error": "In our tests on 28 metals, its plasma frequencies missed the measured ones by 13% in the median and were mostly too high, most of all in the magnets Fe and FeSn, at 1.7 and 2.6 times the measured."}, "notes": ["BoltzTraP2 interpolated the bands from 595 irreducible k-points. The sums over the Fermi surface are at 300 K, without spin–orbit coupling. The plasma frequency is Drude's, unscreened. All electrons are taken to have one mean free path λ, which isn't calculated. Correlations that make electrons heavier are left out."], "structure": {"cell": {"a": 7.227, "b": 12.516, "c": 7.264, "beta": 109.93}, "sites": [["Y", "4g", 0, 0.1683, 0], ["Zr", "4h", 0, 0.3327, 0.5], ["Te", "4i", 0.2631, 0, 0.2544], ["Te", "8j", 0.245, 0.1587, 0.7352]], "relaxed_in": "r²SCAN+rVV10", "starting_structure": "a calculated one from the Alexandria database"}, "values": {"plasma_frequency_eV": 2.82, "rms_fermi_velocity_1e5_m_per_s": 4.36, "resistivity_times_mean_free_path_1e-16_ohm_m2": 27.9, "lowest_plasma_frequency_eV": 2.11, "highest_plasma_frequency_eV": 3.19, "resistivity_times_mean_free_path_along_best_axis_1e-16_ohm_m2": 21.3, "resistivity_times_mean_free_path_along_worst_axis_1e-16_ohm_m2": 45.4}, "ground_state": {"method": "r²SCAN+rVV10", "program": "dft", "energy_above_hull_meV_per_atom": 93, "magnetic_order": "none"}, "notes_on_the_results": {"notes": ["The plasma frequency is 3.19 eV at 13° from [101], 3.05 at 13° from [10−1] and 2.11 along b, with a root mean square of 2.82. On their own k-mesh, these sums have 0.49 states per eV and atom at the Fermi level.", "The resistivity times λ is 21.3 × 10⁻¹⁶ Ω m² at 5° from [101], 25.8 at 5° from [10−1] and 45.4 along b, with a harmonic mean of 27.9."]}, "run_times": {"this_property": ["r²SCAN+rVV10 single point with band energies, 5 runs (10 atoms, 160 k-points): from 19 s (bands at 77 k-points) to 64 s (bands at 320 k-points) on 16 vCPUs (Intel Xeon), summing to 2.8 min.", "BoltzTraP2, band interpolation and Boltzmann transport, 3 runs (10 atoms, 4 bands): from 2 s (77 irreducible k-points) to 3 s (595 irreducible k-points) on 4 vCPUs (AMD EPYC), summing to 8 s.", "Together these used 45 vCPU-minutes."]}}